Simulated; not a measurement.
{"formula": "La8IrAs3Te4", "space_group": "R-3m", "property": "Bader charges", "method": {"name": "r²SCAN+rVV10, with Bader's analysis of the density", "program": "our DFT code", "known_error": "In our tests on over 100 crystals, our DFT code's and VASP's mean charges of an element differed by 0.01 e in the median, and by about 0.3 e at most, in perchlorates, where our DFT code's match a calculation with all the electrons."}, "notes": ["A Bader charge is not an oxidation state: in a salt it's usually smaller, and in an alloy it also counts how the atoms share the space.", "Our own script averages the atoms' charges, and gives any maximum of the density on a bond between two like atoms of a non-metal or metalloid to those atoms.", "Electrons between the atoms, as in an electride, count as an atom's unless the density has a maximum there.", "The values leave out spin–orbit coupling."], "caution": "The crystal's structure or ground state is in some doubt; see the notes after the results.", "structure": {"cell": {"a": 8.846, "c": 22.279}, "sites": [["La", "6c", 0, 0, 0.2585], ["La", "18h", 0.1602, 0.8398, 0.0723], ["Ir", "3a", 0, 0, 0], ["As", "9e", 0.5, 0, 0], ["Te", "3b", 0, 0, 0.5], ["Te", "9d", 0.5, 0, 0.5]], "relaxed_in": "r²SCAN+rVV10", "starting_structure": "a calculated one from the Alexandria database"}, "values": {"mean_charges_e": {"La": 1.58, "Ir": -2.13, "As": -1.76, "Te": -1.32}, "mean_basin_volumes_Å3": {"La": 23.6, "Ir": 36.2, "As": 35.7, "Te": 42.8}}, "ground_state": {"method": "r²SCAN+rVV10", "program": "our DFT code", "energy_above_hull_meV_per_atom": 20, "magnetic_order": "ferromagnetic", "kind_of_order_is_decided_in_this_method": false}, "notes_on_the_results": {"notes": ["The remaining notes are on the crystal's structure and ground state.", "The magnetic order is undecided, since a rougher run with opposed spins, which are slight within the atomic spheres, ended near or below parallel spins and wasn't followed up. DFT often gives a metal weak moments that the real one lacks, so this one's may not be real."]}, "run_times": {"this_property": ["Our DFT code, r²SCAN+rVV10 single point with Bader charges (16 atoms, 432 k-points, spin-polarised): 2.3 min on 16 vCPUs (AMD EPYC)."]}}